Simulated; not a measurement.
{"fragment": "CH3CCCCH2", "formula": "C5H5", "covered_by": "AlCl*, 5 in the cell, or 4.9 a nm²", "face": "RhAl(110)", "about": "Part of a network of reactions for the thermal atomic layer deposition of RhAl on itself. The slab was cut from the crystal at rev-vdW-DF2's lattice (a = 2.990 Å), and is 6.4 Å thick, with its lowest 50% of atoms held and Al and Rh outermost. In rev-vdW-DF2 it had the lowest surface energy of 8 endings of 5 low-index faces that aren't polar, each in its smallest cell, at chemical potentials midway between those of the film's equilibria with its two neighbouring solids. In rev-vdW-DF2's tests of this slab with Cl, CO and an adatom, a finer k-mesh than the energies' moved an energy of adsorption by up to 0.04 eV (2.3%), a wider cell (where the site was the same) by 0.009 eV (0.5%), and more held layers by 0.06 eV (3.7%), where the percentages are of those energies' mean size.", "method": "Plane-wave PAW DFT in our DFT code. rev-vdW-DF2 made the structures and vibrations, from starts that learned potentials proposed, and r²SCAN+rVV10, optB88-vdW and RPBE are single points on those structures. optB88-vdW is close kin to rev-vdW-DF2, so their agreement shows little. RPBE has no dispersion, so it binds large fragments too weakly, to the slab and to each other. A star marks what is adsorbed. Energies are electronic, with no zero-point energy unless they say so. PET-MAD ran with D3 dispersion. The slab is Al32Rh32, with its lowest 32 atoms held, in a cell of 1.01 nm² by 25 Å, with a dipole correction. Its k-mesh is 2×2 shifted for structures and 3×3 for energies, which are extrapolated from a Gaussian smearing of 0.2 eV. Each energy had a search for lower electronic states. rev-vdW-DF2's also tested for a magnet, and the other methods have spin only where it found one. In a bond or a structure the slab's atoms are marked (s) and the layer's (l), and z is from the slab's highest atom under the layer alone. Atoms count as bonded within 1.22 times the sum of their covalent radii plus 0.1 Å, and hollows of different stacking aren't told apart. Wavenumbers are with the slab held still, so by the reduced mass the stretch of a bond to one of its atoms is too low, by up to about half where that atom is much the lighter. The layer is held still too, so the stretch of a heavy atom's bond to one of its light atoms can be several times too low. The layer's copies are spectators, and whatever the equation names is added to them. Every structure has that same count, which stay whole on the slab but are arranged anew, and its energy is taken against the layer alone, as its own search arranged it, which needn't be the lowest way. What is added can squeeze the spectators into the rest of a small cell, which can cost more than on a wide face at this coverage. Only a metal atom that is added, bare or in a complex, may bond to spectators, and not if one of its ligands is their like. Any other bond to one counts as another species, and so as another step. Whether such a layer would form, or last at a process's temperature, isn't tested here.", "the_layer_alone_in_rev-vdW-DF2": {"copies_by_their_bonds": {"Al to 2 Al and 2 Rh": 5}, "contacts_of_bonding_length_between_copies": {"Al–Cl": 1, "Al–Al": 1}}, "known_errors": ["Against 9 binding energies of H, O and small molecules on Ru, Rh and Ir, derived from measurements, the mean absolute error was 0.33 eV (29% of the mean size) in rev-vdW-DF2, 0.49 (43%) in r²SCAN+rVV10, 0.33 (29%) in optB88-vdW and 0.29 (25%) in RPBE. In rev-vdW-DF2, all of them were too strong. RPBE's error is mostly that of NH₃ and two alkanes, which it binds too weakly or not at all. In rev-vdW-DF2, 7 differences between them of over 0.2 eV (0.61 on average) were 25% off, and 100% had the right sign. So rev-vdW-DF2 missed our pass mark (0.2 eV and 25%, with differences under 50% off and 85% right in sign). Trends between faces are barely tested. No measured case had a halogen, a precursor or a large ligand, or was on Mo or a compound.", "That check is of clean faces. Among spectators only two values were checked, water's binding among O on Ru and CO's barrier to burning among O on Rh (with 0.44 of a layer, against the measured 0.5), and the mean absolute error was 0.18 eV (20% of the mean size) in rev-vdW-DF2, 0.33 (37%) in r²SCAN+rVV10, 0.18 (21%) in optB88-vdW and 0.27 (30%) in RPBE. These are too few for a pass.", "A lower arrangement may exist. A fragment that is no step's reactant has seldom had such a start.", "Of 161 random states and tops on covered faces, a search twice as long from another seed found one lower by over 0.1 eV for 29 (18%), by 1.12 eV at most, and only a higher one for 25. It found one for 1 of the 2 that had none.", "In 14 random cases with no spin in the narrower cells, VASP's r²SCAN+rVV10 gave the saddles' heights over their two ends within 0.008 eV of this program's on average (1.0% of their mean size), and 0.04 eV at worst."], "search": "The learned potential PET-MAD relaxed 72 starts, and then 32 changes to the lowest. Some were set aside, as it bonded to a spectator (33 starts). Another learned potential relaxed the lowest again. DFT relaxed 4 of the proposed structures.", "reaction": "5 CH4(g) → CH3CCCCH2* + 7.5 H2(g)", "its_energy_eV": {"covered": {"rev-vdW-DF2": 6.68, "r²SCAN+rVV10": 7.26, "optB88-vdW": 6.78, "RPBE": 8.76, "range": "2.08 eV, 28% of their mean size (0.58 eV without RPBE)", "signs": "agree"}, "clean": {"rev-vdW-DF2": 5.83, "r²SCAN+rVV10": 6.42, "optB88-vdW": 5.86, "RPBE": 7.27}}, "rise_from_the_clean_face_eV": {"rev-vdW-DF2": 0.85, "r²SCAN+rVV10": 0.84, "optB88-vdW": 0.92, "RPBE": 1.49, "range": "0.65 eV, 63% of their mean size (0.08 eV without RPBE)", "signs": "agree"}, "in_rev-vdW-DF2": {"bonded": "C to 1 Rh; C to 1 Al and 1 Rh (×3)", "bonded_on_the_clean_face": "C to 1 Rh; C to 2 Al and 1 Rh (×2)", "bonds_to_the_slab_Å": {"C1–Rh(s)": [2.29], "C4–Al(s)": [2.06], "C4–Rh(s)": [2.31], "C5–Rh(s)": [2.12], "C5–Al(s)": [2.39], "C6–Rh(s)": [2.2], "C6–Al(s)": [2.23]}, "own_bonds_Å": {"C1–C4": 1.47, "C4–C5": 1.39, "C5–C6": 1.34, "C6–C7": 1.51}, "bader_charge_e": -1.39, "bader_charges_e": {"C1": -0.18, "C4": -0.54, "C5": -0.43, "C6": -0.32, "C7": 0.04}, "work_function_eV": {"the_layer_alone": 5.34, "with_it": 4.39}, "wavenumbers_cm-1": "134 152 165 210 220 285 324 339 359 409 513 533 675 780 961 985 1011 1029 1089 1212 1333 1396 1401 1413 1633 2917 2920 2971 2978 2993", "to_the_nearest_spectators_Å": ["H2–Cl(l) 2.49", "C1–Al(l) 2.69", "H9–Cl(l) 2.88"], "structure_Å": "C1 0.00 0.00 2.02; H2 -0.83 -0.15 2.73; H3 0.94 -0.30 2.51; C4 -0.04 1.37 1.49; C5 0.95 2.35 1.52; C6 1.69 3.46 1.62; C7 1.98 4.22 2.89; H8 2.97 3.92 3.26; H9 1.24 4.02 3.68; H10 2.04 5.31 2.71; Rh(s) -0.34 -0.92 -0.05; Al(s) -1.29 1.56 -0.13; Rh(s) 1.40 1.40 -0.32; Al(s) 0.41 4.00 -0.13; Rh(s) 2.96 3.81 -0.15; Cl(l) -2.96 -1.33 3.24; Al(l) -1.40 -2.28 1.76; Cl(l) -1.62 3.72 3.57"}, "doubts": ["Some of these results are doubtful; see the notes after them."], "notes_on_the_results": {"doubts": ["In rev-vdW-DF2 2 of 4 starts of CH3CCCCH2* didn't stay as they were. The lowest of those bonded to a spectator, or changed or pushed off one, 0.32 eV below the given state, which may be short-lived."]}, "run_times": ["a search for a fragment's layers with the learned potential PET-MAD (86 atoms): 1,918 s on 16 vCPUs (AMD EPYC).", "anneals by molecular dynamics, and relaxations with a learned potential, and not DFT (74 atoms): 117 s on one shared H100.", "relaxations with a learned potential, and not DFT, 2 runs (74 to 84 atoms): 1 to 2 s each on one shared H100.", "rev-vdW-DF2 relaxation of a slab in our DFT code, 9 runs (74 to 84 atoms): 54 to 259 s each on 16 vCPUs (AMD EPYC, Intel Xeon).", "rev-vdW-DF2 single point on a slab in our DFT code, with a search for lower electronic states, 3 runs (74 to 84 atoms): 17 to 235 s each on 16 vCPUs (AMD EPYC).", "a search for a fragment's poses with the learned potential PET-MAD (74 atoms): 368 s on 16 vCPUs (AMD EPYC).", "a search for a fragment's poses among spectators with the learned potential PET-MAD (84 atoms): 418 s on 16 vCPUs (Intel Xeon).", "r²SCAN+rVV10 single point on a slab in our DFT code, with a search for lower electronic states, 2 runs (74 to 84 atoms): 121 to 234 s each on 16 vCPUs (AMD EPYC).", "optB88-vdW single point on a slab in our DFT code, with a search for lower electronic states, 2 runs (74 to 84 atoms): 43 to 44 s each on 16 vCPUs (AMD EPYC).", "RPBE single point on a slab in our DFT code, with a search for lower electronic states, 2 runs (74 to 84 atoms): 38 s each on 16 vCPUs (AMD EPYC, Intel Xeon).", "rev-vdW-DF2 force constants of an adsorbate by finite differences in our DFT code, 2 runs (84 atoms): 284 to 415 s each on 16 vCPUs (AMD EPYC)."]}